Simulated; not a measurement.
{"formula": "HgGeTeO6", "space_group": "P312", "property": "band gap", "method": {"name": "HSE06, without phonons or spin–orbit coupling, but for the values that name the coupling", "program": "dft", "known_error": "In our tests on 31 oxides and halides of Zn, Cd, Ga, In, Ge, Sn or Sb, HSE06's gap was nearly always narrower than the measured one, by 0.55 eV on average."}, "notes": ["HSE06's band edges were sought on its k-mesh, at points where the ground state's bands lie at or near their edges, and where its own levels pointed to a narrower gap. So a place that symmetry doesn't fix is usually taken from those bands, and is only rough.", "The change that spin–orbit coupling makes to the gap is from HSE06 made self-consistent with it.", "Coordinates of k are in the reciprocal axes of the conventional cell."], "values": {"band_gap_eV": 2.35, "gap_type": "indirect", "valence_top_at": "near k = (0.66, −0.33, 0.14)", "conduction_bottom_at": "Γ", "least_direct_gap_eV": 3.19, "least_direct_gap_at": "Γ", "band_gap_with_spin_orbit_eV": 2.29, "least_direct_gap_with_spin_orbit_eV": 3.13}, "structure": {"cell": {"a": 5.08, "c": 4.992}, "sites": [["Hg", "1a", 0, 0, 0], ["Ge", "1d", "1/3", "2/3", 0.5], ["Te", "1f", "2/3", "1/3", 0.5], ["O", "6l", 0.0046, 0.3776, 0.712]], "relaxed_in": "r²SCAN", "starting_structure": "a calculated one, made by putting other elements into a structure from the Materials Project or the Crystallography Open Database and relaxing it with the learned potential PET-OMat"}, "ground_state": {"method": "r²SCAN", "program": "dft", "energy_above_hull_meV_per_atom": 0, "band_gap_eV": 1.31, "band_gap_with_spin_orbit_eV": 1.25, "magnetic_order": "none"}, "run_times": {"this_property": ["HSE06 single point with band energies, 2 runs (9 atoms): 14 s (4×4×4 k-mesh, bands at 1 k-point) and 18 s (150 k-points, bands at 4 k-points) on 16 vCPUs.", "HSE06+SOC single point with band energies (9 atoms, 4×4×4 k-mesh, bands at 1 k-point): 36 s on 16 vCPUs (AMD EPYC 9R45).", "Together these used 18 vCPU-minutes."]}}